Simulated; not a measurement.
{"formula": "CsNi2F6", "space_group": "Fd-3m", "property": "Bader charges", "method": {"name": "r²SCAN+U (U = 2.4 eV on Ni), with Bader's analysis of the density", "program": "our DFT code", "known_error": "In our tests on over 100 crystals, our DFT code's and VASP's mean charges of an element differed by 0.01 e in the median, and by about 0.3 e at most, in perchlorates, where our DFT code's match a calculation with all the electrons."}, "notes": ["A Bader charge is not an oxidation state: in a salt it's usually smaller, and in an alloy it also counts how the atoms share the space.", "Our own script averages the atoms' charges, and gives any maximum of the density on a bond between two like atoms of a non-metal or metalloid to those atoms.", "Electrons between the atoms, as in an electride, count as an atom's unless the density has a maximum there.", "The remaining notes are on the crystal's structure and ground state.", "r²SCAN+U can choose the wrong magnetic order, or give one to a crystal that really has none."], "caution": "The crystal's structure or ground state is in some doubt; see the notes after the results.", "structure": {"origin_choice": 2, "cell": {"a": 10.156}, "sites": [["Cs", "8a", 0.125, 0.125, 0.125], ["Ni", "16d", 0.5, 0.5, 0.5], ["F", "48f", 0.4319, 0.125, 0.125]], "relaxed_in": "r²SCAN+U (U = 2.4 eV on Ni)", "starting_structure": "a calculated one from the Materials Project"}, "values": {"mean_charges_e": {"Cs": 0.95, "Ni": 1.63, "F": -0.7}, "mean_basin_volumes_Å3": {"Cs": 35.8, "Ni": 7.7, "F": 13.3}}, "ground_state": {"method": "r²SCAN+U", "program": "our DFT code", "energy_above_hull_meV_per_atom": 0, "magnetic_order": "ferromagnetic"}, "notes_on_the_results": {"notes": ["The remaining notes are on the crystal's structure and ground state.", "The crystal's relaxation began in space group Imma with 18 atoms in the primitive cell, and ended within 0.03 Å of the higher symmetry of space group Fd-3m.", "The crystal comes out as a metal with its U, which suits insulators: a U favours moments, and an order of charges or orbitals that would open a gap can be missed."]}, "run_times": {"this_property": ["Our DFT code, r²SCAN+U single point with Bader charges (18 atoms, 7×7×7 k-mesh, spin-polarised): 50 s on 16 vCPUs (AMD EPYC)."]}}